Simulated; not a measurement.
{"formula": "Na3Tl3CaCl8", "space_group": "R-3m", "property": "orbital make-up of the electronic states", "method": {"name": "r²SCAN+rVV10, with Löwdin's projections of the states", "program": "our DFT code", "known_error": "In our tests on 61 crystals, our DFT code and VASP agreed within 0.05 eV on a centre and 1 point on a share nine times in ten, but another choice of orbitals often changes a share by 10 to 60% of itself, and typically moves a centre by 0.1 eV, or by 0.3 for an early metal's d and 0.7 for a metal's p."}, "notes": ["Our DFT code projects the states on free atoms' orbitals, made orthogonal by Löwdin's method, and our own script averages over energy, so counts and shares are approximate.", "A shell's centre is the mean energy of the middle 80% of its filled states, over all its element's atoms, and its marks are the means around their 10% and 90% points. Its count includes its share of the bonds, so a formally empty shell has one too.", "Energies are from the valence-band top, and states are counted down to −17 eV. A shell may have gaps between its marks, so its centre is a mean and needn't be a level. Weight in a distant band can pull a mark far out, and the centre too.", "The shares of the highest filled and the lowest empty state are means over any states that are degenerate with them. Those within 0.3 eV can differ, since a flatter band nearby can outweigh that state.", "The rest of the states lies in shells that aren't named, such as most elements' outer s, or in no orbital, as between the atoms. Most metals' empty p shells aren't projected on, so their neighbours' counts and shares take in part of that weight.", "The empty d shell of Ca is projected on for the shares, and not for the counts.", "The d shell of Ca is wide enough to take in part of the neighbours' states, so its weight in the filled states can be too high.", "These states are calculated without spin–orbit coupling, which would split Tl 6p.", "The remaining notes are on the crystal's structure and ground state.", "Without spin–orbit coupling, the gap in r²SCAN+rVV10 of a halide of Tl or Pb is typically about 10% too narrow.", "With spin–orbit coupling a gap in r²SCAN+rVV10 is usually too narrow, so it needn't be nearer the real one than the gap without."], "values": {"filled_shells": {"Tl 6s": {"electrons_per_atom": 1.9, "centre_eV": -3.14, "lower_mark_eV": -4.7, "upper_mark_eV": -0.4}, "Tl 6p": {"electrons_per_atom": 0.8, "centre_eV": null, "lower_mark_eV": null, "upper_mark_eV": -1.7}, "Cl 3p": {"electrons_per_atom": 5.6, "centre_eV": -1.82, "lower_mark_eV": -2.9, "upper_mark_eV": -0.9}}, "shares_within_0.3_eV_of_the_valence_band_top_percent": {"Cl 3p": 72, "Tl 6s": 27, "the rest": 1}, "shares_within_0.3_eV_of_the_conduction_band_bottom_percent": {"Tl 6p": 75, "Cl 3p": 15, "Tl 6s": 1, "the rest": 9}, "shares_of_the_highest_filled_state_percent": {"Cl 3p": 74, "Tl 6s": 25, "the rest": 1}, "shares_of_the_lowest_empty_state_percent": {"Tl 6p": 76, "Cl 3p": 15, "the rest": 9}}, "structure": {"cell": {"a": 8.09, "c": 22.17}, "sites": [["Na", "9d", 0.5, 0, 0.5], ["Tl", "9e", 0.5, 0, 0], ["Ca", "3b", 0, 0, 0.5], ["Cl", "6c", 0, 0, 0.2361], ["Cl", "18h", 0.1622, 0.8378, 0.5684]], "relaxed_in": "r²SCAN+rVV10", "starting_structure": "a calculated one from the Alexandria database"}, "ground_state": {"method": "r²SCAN+rVV10", "program": "our DFT code", "energy_above_hull_meV_per_atom": 36, "magnetic_order": "none"}, "notes_on_the_results": {"notes": ["Part of Tl 6p lies far down, among the s bands, which pull its lower mark down to −14.0 eV, and can pull its centre too, which comes out at −4.50 eV, so neither is given as a value."]}, "run_times": {"this_property": ["Our DFT code, r²SCAN+rVV10 single point with density of states, 2 runs (15 atoms, 4×4×4 k-mesh, 9×9×9 k-mesh for the density of states): 28 to 34 s each on 16 vCPUs (Intel Xeon).", "Of these, the runs added for the analysis of the shells (methods run: r²SCAN+rVV10) used 7.5 vCPU-minutes.", "Of these, the runs added for the analysis of the band edges (methods run: r²SCAN+rVV10) used 9.1 vCPU-minutes.", "A calculation may also rest on runs that weren't added for it."]}}